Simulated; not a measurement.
{"material": "amorphous AlTaO₄ on Ge₇Sn", "family": "amorphous insulators on silicon, germanium and other cubic channels", "design": {"channel": "Ge7Sn", "host": "Al", "guest": "Ta", "share": 0.5, "nitrogen": 0}, "what": "one periodic stack of amorphous AlTaO₄ and Ge₇Sn(001), with two interfaces", "formula": "Al23Sn12Ta23Ge76O108", "method": "A stack is periodic, with two abrupt interfaces on Ge₇Sn(001), and has no native oxide, interlayer, hydrogen or fixed charge. The insulator has just enough extra anions to take the electrons of the faces' cut bonds. The channel is an unstrained, ordered cell of eight atoms, and not a random alloy. The insulator was melted and quenched between the faces by the learned potential PET-MAD, with every mass set to 25 u, under restraints that keep the channel whole, its back bonds free of anions, the anions apart and the film unpolarised. Then r²SCAN relaxed it for up to about eight steps at one k-point, with the channel's inner planes held, and lined up the two sides by the potentials at their atoms. The insulator's edges are medians over 6 cells of the glass alone, which PET-MAD quenched and r²SCAN relaxed. They are from PBE0 with 1/ε∞ of exact exchange, in one snapshot of PET-MAD's zero-point and 300 K vibrations. The channel's edges are HSE06's at r²SCAN's lattice, with the valence edge raised as spin–orbit coupling raises r²SCAN's. The code is our DFT code, but for the channel's lattice and spin–orbit shift and the glass's ε∞, which are VASP's.", "check_against_measurements": {"summary": "This method failed its check, against internal photoemission from one group on 12 channels and photoemission from seven groups on silicon. Between channels, a change in the insulator's conduction edge over the channel's valence edge was 0.68 eV off (root mean square), where 0.5 was allowed and predicting no change gives 0.70. A change of insulator was 0.69 eV off for electrons, against 0.64, and 0.87 for holes, against 0.92. Without silica, both were about twice as far off as predicting no change. Against internal photoemission, the conduction edges of insulators other than silica lay 0.5 eV too low on silicon, on average, and 0.5 eV too high on germanium. Barriers for holes were 0.7 eV too high on average, and Al₂O₃'s and HfO₂'s on silicon 0.9 to 2.3 eV too high. Nine of the alloy channels weren't compared, SiGe among them. The channel's gap, which the barrier for electrons subtracts, is unchecked, as are the density, the permittivity and the bonds.", "properties": {}}, "caveats": ["The potential feels no long-range field, and it sets where the ions near the interface end up, and so the interface's dipole. Melting eight pairs again in r²SCAN moved their mean barriers by up to 0.7 eV, and the standard errors leave that out.", "A stack has a gap if r²SCAN gives it over 0.3 eV at its one k-point. The others are averaged in, and the mean is unsound if they are the majority.", "By our own rule, a cell is partly crystallised if its cations' strongest Bragg peak is over half a perfect crystal's. Glassy ones have 0.15 to 0.4 of it, and some lie between.", "The hybrid's gaps of these glasses can miss those of real films by about 2 eV either way. Silica's is 9.9 eV against a measured 8.9 (Afanas'ev and Stesmans, 2000)."], "caution": "Some of these results are doubtful; see the notes after them.", "against_photoemission": "This very pair wasn't compared. In the check's Al₂O₃ on Ge₇Sn, the insulator's conduction edge over the channel's valence edge is within 0.1 eV of one group's measured value, and the barrier for holes is 0.97 eV above what follows from that group's gap of the insulator. This design may miss by another amount.", "this_stack": {"electron_barrier_ev": 2.375, "hole_barrier_ev": 3.967, "r2scan_gap_at_one_k_point_ev": 0.64}, "mean_of_all_stacks": {"electron_barrier_ev": 2.465, "hole_barrier_ev": 3.878, "percent_with_a_gap": 80.0}, "partly_crystallised": false, "strongest_bragg_peak_of_the_cations": 0.21, "mean_atom_of_the_channel_faces": {"bonds_to_insulator_anions": 2.125, "bonds_to_insulator_cations": 0.062, "bonds_along_the_face": 0.0, "share_with_under_four_bonds": 0.062}, "largest_force_left_ev_angstrom": 0.067, "quench_ps": 13.8, "structure_from_learned_potential": {"lattice_angstrom": [[11.592, 0.0, 0.0], [0.0, 11.592, 0.0], [0.0, 0.0, 33.583]], "sites_fractional": [["Ge", 0.9546, 0.9622, 0.4371], ["Ge", 0.2775, 0.2802, 0.4463], ["Ge", 0.9904, 0.4612, 0.4403], ["Ge", 0.2651, 0.8046, 0.4485], ["Ge", 0.4968, 0.0023, 0.4506], ["Ge", 0.7352, 0.2931, 0.4311], ["Ge", 0.5682, 0.559, 0.4269], ["Ge", 0.7108, 0.8023, 0.4399], ["Ge", 0.1346, 0.3703, 0.3938], ["Sn", 0.3736, 0.1235, 0.3972], ["Ge", 0.1207, 0.8822, 0.3957], ["Sn", 0.3695, 0.6418, 0.3992], ["Ge", 0.6176, 0.3941, 0.3823], ["Sn", 0.8618, 0.1287, 0.3946], ["Ge", 0.5941, 0.905, 0.3884], ["Sn", 0.8773, 0.616, 0.3947], ["Ge", 0.0048, 0.2523, 0.3486], ["Ge", 0.244, 0.0, 0.3483], ["Ge", 0.005, 0.7555, 0.349], ["Ge", 0.2489, 0.5015, 0.3493], ["Ge", 0.4961, 0.2519, 0.3467], ["Ge", 0.743, 0.9993, 0.3461], ["Ge", 0.4973, 0.7545, 0.3468], ["Ge", 0.7547, 0.5004, 0.3424], ["Ge", 0.125, 0.125, 0.3035], ["Ge", 0.375, 0.375, 0.3035], ["Ge", 0.125, 0.625, 0.3035], ["Ge", 0.375, 0.875, 0.3035], ["Ge", 0.625, 0.125, 0.3035], ["Ge", 0.875, 0.375, 0.3035], ["Ge", 0.625, 0.625, 0.3035], ["Ge", 0.875, 0.875, 0.3035], ["Ge", 0.0041, 0.9959, 0.2617], ["Ge", 0.2459, 0.2541, 0.2617], ["Ge", 0.0041, 0.4959, 0.2617], ["Ge", 0.2459, 0.7541, 0.2617], ["Ge", 0.5041, 0.9959, 0.2617], ["Ge", 0.7459, 0.2541, 0.2617], ["Ge", 0.5041, 0.4959, 0.2617], ["Ge", 0.7459, 0.7541, 0.2617], ["Ge", 0.125, 0.375, 0.2172], ["Sn", 0.375, 0.125, 0.2172], ["Ge", 0.125, 0.875, 0.2172], ["Sn", 0.375, 0.625, 0.2172], ["Ge", 0.625, 0.375, 0.2172], ["Sn", 0.875, 0.125, 0.2172], ["Ge", 0.625, 0.875, 0.2172], ["Sn", 0.875, 0.625, 0.2172], ["Ge", 0.0041, 0.2541, 0.1726], ["Ge", 0.2459, 0.9959, 0.1726], ["Ge", 0.0041, 0.7541, 0.1726], ["Ge", 0.2459, 0.4959, 0.1726], ["Ge", 0.5041, 0.2541, 0.1726], ["Ge", 0.7459, 0.9959, 0.1726], ["Ge", 0.5041, 0.7541, 0.1726], ["Ge", 0.7459, 0.4959, 0.1726], ["Ge", 0.125, 0.125, 0.1309], ["Ge", 0.375, 0.375, 0.1309], ["Ge", 0.125, 0.625, 0.1309], ["Ge", 0.375, 0.875, 0.1309], ["Ge", 0.625, 0.125, 0.1309], ["Ge", 0.875, 0.375, 0.1309], ["Ge", 0.625, 0.625, 0.1309], ["Ge", 0.875, 0.875, 0.1309], ["Ge", 0.9981, 0.0016, 0.0916], ["Ge", 0.2628, 0.2467, 0.0863], ["Ge", 0.0038, 0.4928, 0.089], ["Ge", 0.2544, 0.7489, 0.0912], ["Ge", 0.5061, 0.9951, 0.0898], ["Ge", 0.7486, 0.2524, 0.0839], ["Ge", 0.5035, 0.4924, 0.0881], ["Ge", 0.7553, 0.749, 0.0894], ["Ge", 0.1367, 0.377, 0.0474], ["Sn", 0.3993, 0.1187, 0.0366], ["Ge", 0.1329, 0.883, 0.0561], ["Sn", 0.3856, 0.6305, 0.0433], ["Ge", 0.6169, 0.3765, 0.039], ["Sn", 0.8847, 0.1203, 0.0389], ["Ge", 0.6393, 0.8822, 0.0502], ["Sn", 0.8736, 0.6153, 0.0418], ["Ge", 0.0395, 0.2449, 0.0014], ["Ge", 0.2264, 0.0038, 0.0058], ["Ge", 0.032, 0.7514, 0.0131], ["Ge", 0.2233, 0.5291, 0.0024], ["Ge", 0.5099, 0.259, 0.9825], ["Ge", 0.7354, 0.0015, 0.9969], ["Ge", 0.5359, 0.7568, 0.0052], ["Ge", 0.7064, 0.5315, 0.996], ["O", 0.5085, 0.1962, 0.7638], ["O", 0.4793, 0.8305, 0.7275], ["O", 0.206, 0.7944, 0.4976], ["O", 0.9168, 0.5184, 0.5971], ["Al", 0.5266, 0.3805, 0.4902], ["Al", 0.9888, 0.1611, 0.9119], ["Ta", 0.1459, 0.7416, 0.8519], ["O", 0.0985, 0.637, 0.7202], ["Al", 0.7135, 0.1837, 0.9251], ["O", 0.1886, 0.266, 0.488], ["O", 0.349, 0.7681, 0.5757], ["O", 0.1406, 0.665, 0.9858], ["O", 0.0752, 0.0502, 0.7931], ["O", 0.214, 0.4926, 0.9512], ["O", 0.0997, 0.3188, 0.6804], ["O", 0.9788, 0.0135, 0.4853], ["O", 0.9421, 0.2696, 0.7792], ["O", 0.564, 0.0696, 0.8299], ["O", 0.1519, 0.1315, 0.9919], ["O", 0.672, 0.3098, 0.4809], ["O", 0.6801, 0.13, 0.9751], ["O", 0.2567, 0.9866, 0.555], ["Ta", 0.1028, 0.1606, 0.676], ["Al", 0.702, 0.1086, 0.8468], ["O", 0.5656, 0.8346, 0.6408], ["O", 0.2653, 0.3881, 0.8873], ["Ta", 0.5739, 0.4994, 0.6477], ["O", 0.5019, 0.3654, 0.5392], ["O", 0.6733, 0.7717, 0.49], ["Al", 0.2168, 0.9818, 0.7969], ["O", 0.8628, 0.864, 0.8952], ["O", 0.0004, 0.1171, 0.7183], ["Ta", 0.2457, 0.2945, 0.9302], ["O", 0.9673, 0.4265, 0.8836], ["O", 0.9347, 0.3687, 0.9908], ["O", 0.0867, 0.7688, 0.9079], ["O", 0.4575, 0.8544, 0.8173], ["O", 0.1233, 0.5255, 0.6467], ["O", 0.9127, 0.0352, 0.5653], ["Ta", 0.8275, 0.3783, 0.603], ["O", 0.7058, 0.6091, 0.6443], ["Ta", 0.718, 0.7712, 0.6404], ["O", 0.1148, 0.4014, 0.562], ["Ta", 0.5517, 0.3501, 0.8758], ["O", 0.5987, 0.8378, 0.8887], ["O", 0.2424, 0.1254, 0.6998], ["O", 0.0398, 0.4603, 0.489], ["O", 0.8441, 0.9994, 0.7416], ["O", 0.7119, 0.6499, 0.4226], ["O", 0.4758, 0.0393, 0.6876], ["O", 0.4529, 0.4325, 0.7718], ["Ta", 0.9871, 0.9096, 0.9255], ["O", 0.9739, 0.5613, 0.9437], ["O", 0.5674, 0.4918, 0.7051], ["Al", 0.6294, 0.6083, 0.7336], ["O", 0.0041, 0.2117, 0.861], ["O", 0.2779, 0.1508, 0.9108], ["O", 0.7581, 0.3456, 0.5565], ["Al", 0.9654, 0.1155, 0.5221], ["O", 0.8588, 0.4346, 0.8145], ["O", 0.0702, 0.7024, 0.8057], ["O", 0.4612, 0.8488, 0.9734], ["O", 0.7553, 0.5526, 0.7547], ["O", 0.6807, 0.716, 0.5789], ["O", 0.8213, 0.0906, 0.8156], ["Ta", 0.2829, 0.4048, 0.7859], ["Al", 0.927, 0.879, 0.5727], ["O", 0.4443, 0.2846, 0.7023], ["O", 0.4907, 0.6362, 0.8574], ["Al", 0.7205, 0.9046, 0.9098], ["O", 0.7501, 0.4718, 0.9487], ["O", 0.3007, 0.2519, 0.7846], ["O", 0.6902, 0.7273, 0.7082], ["Al", 0.2389, 0.0177, 0.8831], ["Ta", 0.7519, 0.688, 0.5307], ["O", 0.6938, 0.3297, 0.748], ["O", 0.9265, 0.257, 0.6124], ["O", 0.8446, 0.8312, 0.6133], ["Ta", 0.0658, 0.7751, 0.7481], ["O", 0.4633, 0.4628, 0.9049], ["Al", 0.4612, 0.8872, 0.6817], ["Ta", 0.9366, 0.1056, 0.7764], ["O", 0.6843, 0.2482, 0.8703], ["O", 0.3499, 0.0417, 0.7675], ["O", 0.1665, 0.588, 0.884], ["O", 0.9285, 0.2651, 0.512], ["O", 0.4744, 0.6169, 0.633], ["O", 0.3526, 0.9097, 0.8969], ["Al", 0.9944, 0.122, 0.6003], ["O", 0.9247, 0.052, 0.9432], ["O", 0.949, 0.4464, 0.7215], ["Ta", 0.9007, 0.417, 0.9388], ["Al", 0.5392, 0.3448, 0.7388], ["O", 0.4874, 0.3855, 0.6226], ["O", 0.7153, 0.0516, 0.8957], ["O", 0.7906, 0.8925, 0.682], ["Ta", 0.0806, 0.5296, 0.5915], ["O", 0.3605, 0.6946, 0.9196], ["O", 0.1733, 0.9001, 0.8447], ["O", 0.9727, 0.8396, 0.9758], ["Al", 0.2229, 0.1251, 0.5731], ["O", 0.3331, 0.2183, 0.5804], ["O", 0.9685, 0.0606, 0.6495], ["Ta", 0.4305, 0.1356, 0.811], ["O", 0.6675, 0.8594, 0.7787], ["Al", 0.4369, 0.3177, 0.58], ["O", 0.3642, 0.3139, 0.9686], ["Al", 0.1086, 0.617, 0.9329], ["Ta", 0.3377, 0.5573, 0.8844], ["Ta", 0.993, 0.3539, 0.8358], ["O", 0.793, 0.5355, 0.5171], ["O", 0.0846, 0.1654, 0.5515], ["O", 0.0749, 0.8646, 0.5783], ["O", 0.1905, 0.861, 0.7652], ["O", 0.0914, 0.0272, 0.9009], ["Ta", 0.3981, 0.1382, 0.7195], ["O", 0.1439, 0.1317, 0.6209], ["O", 0.7125, 0.3891, 0.6406], ["Al", 0.4993, 0.543, 0.8112], ["O", 0.3851, 0.8939, 0.4591], ["Al", 0.92, 0.9829, 0.6912], ["O", 0.1333, 0.4071, 0.8134], ["O", 0.4428, 0.2634, 0.849], ["O", 0.3476, 0.8343, 0.6551], ["O", 0.2245, 0.9077, 0.9647], ["Al", 0.4221, 0.7558, 0.6206], ["O", 0.2219, 0.4469, 0.7353], ["O", 0.5968, 0.4483, 0.8358], ["O", 0.1418, 0.653, 0.5679], ["O", 0.0755, 0.271, 0.9415], ["Al", 0.8042, 0.3781, 0.5061], ["O", 0.5791, 0.2729, 0.9337], ["O", 0.4101, 0.345, 0.4587], ["O", 0.6153, 0.6456, 0.9799], ["O", 0.8483, 0.3912, 0.4512], ["Al", 0.3413, 0.8345, 0.9435], ["O", 0.295, 0.0667, 0.8363], ["O", 0.8812, 0.7778, 0.5363], ["Al", 0.0766, 0.3297, 0.5159], ["Ta", 0.0963, 0.4804, 0.7009], ["O", 0.8626, 0.8342, 0.4409], ["O", 0.7251, 0.8929, 0.9616], ["Ta", 0.7752, 0.842, 0.7397], ["O", 0.8999, 0.7697, 0.7631], ["O", 0.0195, 0.8754, 0.7077], ["Ta", 0.2155, 0.8311, 0.553], ["O", 0.566, 0.5225, 0.4768], ["O", 0.5444, 0.6493, 0.7757], ["O", 0.3014, 0.7099, 0.8469], ["Ta", 0.4575, 0.7959, 0.8677], ["Al", 0.5246, 0.8057, 0.7739], ["O", 0.3482, 0.5055, 0.8275], ["Ta", 0.8259, 0.4133, 0.7602], ["O", 0.8538, 0.2531, 0.9235]]}, "structure_after_r2scan": {"lattice_angstrom": [[11.592, 0.0, 0.0], [0.0, 11.592, 0.0], [0.0, 0.0, 33.583]], "sites_fractional": [["Ge", 0.9513, 0.9535, 0.4328], ["Ge", 0.2745, 0.2774, 0.4414], ["Ge", 0.9868, 0.4608, 0.4374], ["Ge", 0.2617, 0.7988, 0.4446], ["Ge", 0.4916, 0.9959, 0.4501], ["Ge", 0.7363, 0.2887, 0.427], ["Ge", 0.5652, 0.5514, 0.4253], ["Ge", 0.7036, 0.7961, 0.436], ["Ge", 0.1328, 0.3721, 0.3912], ["Sn", 0.3761, 0.1213, 0.3961], ["Ge", 0.1206, 0.88, 0.3936], ["Sn", 0.3704, 0.6395, 0.3981], ["Ge", 0.6186, 0.3922, 0.3799], ["Sn", 0.8609, 0.1239, 0.3925], ["Ge", 0.591, 0.907, 0.3873], ["Sn", 0.8796, 0.621, 0.3947], ["Ge", 0.0042, 0.2513, 0.3474], ["Ge", 0.2457, 0.0006, 0.3473], ["Ge", 0.0062, 0.7534, 0.3472], ["Ge", 0.2491, 0.502, 0.3478], ["Ge", 0.4958, 0.2498, 0.3456], ["Ge", 0.7407, 0.9962, 0.3446], ["Ge", 0.4979, 0.7553, 0.3462], ["Ge", 0.7577, 0.5025, 0.3423], ["Ge", 0.125, 0.125, 0.3035], ["Ge", 0.375, 0.375, 0.3035], ["Ge", 0.125, 0.625, 0.3035], ["Ge", 0.375, 0.875, 0.3035], ["Ge", 0.625, 0.125, 0.3035], ["Ge", 0.875, 0.375, 0.3035], ["Ge", 0.625, 0.625, 0.3035], ["Ge", 0.875, 0.875, 0.3035], ["Ge", 0.0041, 0.9959, 0.2617], ["Ge", 0.2459, 0.2541, 0.2617], ["Ge", 0.0041, 0.4959, 0.2617], ["Ge", 0.2459, 0.7541, 0.2617], ["Ge", 0.5041, 0.9959, 0.2617], ["Ge", 0.7459, 0.2541, 0.2617], ["Ge", 0.5041, 0.4959, 0.2617], ["Ge", 0.7459, 0.7541, 0.2617], ["Ge", 0.125, 0.375, 0.2172], ["Sn", 0.375, 0.125, 0.2172], ["Ge", 0.125, 0.875, 0.2172], ["Sn", 0.375, 0.625, 0.2172], ["Ge", 0.625, 0.375, 0.2172], ["Sn", 0.875, 0.125, 0.2172], ["Ge", 0.625, 0.875, 0.2172], ["Sn", 0.875, 0.625, 0.2172], ["Ge", 0.0041, 0.2541, 0.1726], ["Ge", 0.2459, 0.9959, 0.1726], ["Ge", 0.0041, 0.7541, 0.1726], ["Ge", 0.2459, 0.4959, 0.1726], ["Ge", 0.5041, 0.2541, 0.1726], ["Ge", 0.7459, 0.9959, 0.1726], ["Ge", 0.5041, 0.7541, 0.1726], ["Ge", 0.7459, 0.4959, 0.1726], ["Ge", 0.125, 0.125, 0.1309], ["Ge", 0.375, 0.375, 0.1309], ["Ge", 0.125, 0.625, 0.1309], ["Ge", 0.375, 0.875, 0.1309], ["Ge", 0.625, 0.125, 0.1309], ["Ge", 0.875, 0.375, 0.1309], ["Ge", 0.625, 0.625, 0.1309], ["Ge", 0.875, 0.875, 0.1309], ["Ge", 0.9975, 0.0008, 0.0912], ["Ge", 0.2612, 0.2492, 0.0848], ["Ge", 0.0056, 0.4895, 0.0872], ["Ge", 0.251, 0.7525, 0.091], ["Ge", 0.5053, 0.9943, 0.0901], ["Ge", 0.7489, 0.2507, 0.0831], ["Ge", 0.5032, 0.4901, 0.0873], ["Ge", 0.7545, 0.7486, 0.0895], ["Ge", 0.1375, 0.376, 0.042], ["Sn", 0.396, 0.1141, 0.0366], ["Ge", 0.13, 0.8846, 0.0534], ["Sn", 0.3841, 0.633, 0.044], ["Ge", 0.6157, 0.3721, 0.0371], ["Sn", 0.8816, 0.1127, 0.0369], ["Ge", 0.6344, 0.878, 0.0499], ["Sn", 0.871, 0.6134, 0.0411], ["Ge", 0.0352, 0.2373, 0.9985], ["Ge", 0.229, 0.0003, 0.0022], ["Ge", 0.0269, 0.7492, 0.0126], ["Ge", 0.2288, 0.5356, 0.9991], ["Ge", 0.5122, 0.2444, 0.9823], ["Ge", 0.7261, 0.9935, 0.9963], ["Ge", 0.533, 0.7529, 0.004], ["Ge", 0.7039, 0.5283, 0.9959], ["O", 0.4904, 0.1731, 0.7613], ["O", 0.4653, 0.8031, 0.7237], ["O", 0.2025, 0.7806, 0.4939], ["O", 0.919, 0.494, 0.5942], ["Al", 0.5253, 0.37, 0.4862], ["Al", 0.9704, 0.1497, 0.9095], ["Ta", 0.1335, 0.7166, 0.8488], ["O", 0.0834, 0.6158, 0.7159], ["Al", 0.7001, 0.1686, 0.9224], ["O", 0.1873, 0.257, 0.4836], ["O", 0.3462, 0.7451, 0.5703], ["O", 0.1318, 0.6614, 0.9847], ["O", 0.0571, 0.026, 0.7894], ["O", 0.2313, 0.5166, 0.9462], ["O", 0.0837, 0.2946, 0.6779], ["O", 0.972, 0.0009, 0.4816], ["O", 0.9231, 0.2456, 0.7754], ["O", 0.5481, 0.0476, 0.8269], ["O", 0.1642, 0.1331, 0.984], ["O", 0.6718, 0.2998, 0.4768], ["O", 0.6621, 0.1179, 0.973], ["O", 0.256, 0.964, 0.5538], ["Ta", 0.0885, 0.1372, 0.6733], ["Al", 0.6855, 0.0865, 0.8447], ["O", 0.5549, 0.8128, 0.6363], ["O", 0.2489, 0.3619, 0.8933], ["Ta", 0.5702, 0.4761, 0.6438], ["O", 0.4961, 0.3432, 0.5345], ["O", 0.6667, 0.7638, 0.4862], ["Al", 0.1999, 0.959, 0.7936], ["O", 0.8478, 0.8471, 0.893], ["O", 0.982, 0.0932, 0.7146], ["Ta", 0.2375, 0.2507, 0.9319], ["O", 0.9461, 0.4105, 0.8807], ["O", 0.92, 0.3504, 0.989], ["O", 0.0761, 0.7538, 0.9051], ["O", 0.4421, 0.8293, 0.8141], ["O", 0.1224, 0.4979, 0.6448], ["O", 0.9031, 0.0177, 0.561], ["Ta", 0.8264, 0.3569, 0.5998], ["O", 0.7012, 0.5886, 0.6393], ["Ta", 0.7084, 0.7511, 0.6353], ["O", 0.1176, 0.3839, 0.558], ["Ta", 0.5378, 0.3295, 0.8736], ["O", 0.5882, 0.8181, 0.8861], ["O", 0.2269, 0.1028, 0.698], ["O", 0.0379, 0.4541, 0.4859], ["O", 0.8261, 0.9768, 0.7378], ["O", 0.7009, 0.6454, 0.4188], ["O", 0.4594, 0.0124, 0.6842], ["O", 0.4347, 0.411, 0.7694], ["Ta", 0.9732, 0.8954, 0.9224], ["O", 0.9764, 0.5385, 0.9431], ["O", 0.5532, 0.4708, 0.7009], ["Al", 0.6121, 0.5865, 0.7305], ["O", 0.9807, 0.1918, 0.8579], ["O", 0.2755, 0.118, 0.9071], ["O", 0.7575, 0.3316, 0.5527], ["Al", 0.9627, 0.1016, 0.5189], ["O", 0.8416, 0.4137, 0.8101], ["O", 0.0598, 0.6791, 0.8017], ["O", 0.4615, 0.8388, 0.9693], ["O", 0.7385, 0.53, 0.7508], ["O", 0.6695, 0.7008, 0.5745], ["O", 0.8027, 0.065, 0.8126], ["Ta", 0.2657, 0.3836, 0.7858], ["Al", 0.9186, 0.8617, 0.5682], ["O", 0.431, 0.2591, 0.699], ["O", 0.4786, 0.6129, 0.8549], ["Al", 0.7064, 0.8872, 0.909], ["O", 0.7433, 0.467, 0.9479], ["O", 0.2843, 0.2311, 0.7842], ["O", 0.6768, 0.7026, 0.7041], ["Al", 0.2253, 0.9902, 0.8793], ["Ta", 0.7414, 0.6736, 0.5261], ["O", 0.6758, 0.3077, 0.7437], ["O", 0.9223, 0.2331, 0.6086], ["O", 0.8364, 0.8112, 0.6089], ["Ta", 0.0505, 0.7517, 0.7448], ["O", 0.4503, 0.442, 0.9032], ["Al", 0.4472, 0.8604, 0.6779], ["Ta", 0.9179, 0.0824, 0.7734], ["O", 0.6701, 0.2272, 0.8668], ["O", 0.3346, 0.0202, 0.7644], ["O", 0.1489, 0.5685, 0.8813], ["O", 0.9313, 0.2535, 0.5086], ["O", 0.4711, 0.5924, 0.6276], ["O", 0.3423, 0.8891, 0.8925], ["Al", 0.9896, 0.0973, 0.5967], ["O", 0.9108, 0.0381, 0.9395], ["O", 0.9341, 0.4254, 0.7179], ["Ta", 0.8891, 0.4038, 0.9377], ["Al", 0.5205, 0.3218, 0.7364], ["O", 0.4867, 0.3607, 0.6181], ["O", 0.6992, 0.0338, 0.8941], ["O", 0.7758, 0.8701, 0.6776], ["Ta", 0.0823, 0.5082, 0.5894], ["O", 0.3579, 0.6831, 0.916], ["O", 0.1604, 0.8765, 0.8412], ["O", 0.9671, 0.8297, 0.9731], ["Al", 0.2188, 0.1022, 0.5714], ["O", 0.33, 0.1956, 0.577], ["O", 0.9592, 0.0345, 0.6455], ["Ta", 0.4135, 0.1144, 0.8091], ["O", 0.6519, 0.8326, 0.7742], ["Al", 0.4338, 0.2948, 0.5756], ["O", 0.3615, 0.2871, 0.9662], ["Al", 0.1023, 0.6104, 0.9313], ["Ta", 0.3216, 0.5347, 0.887], ["Ta", 0.9725, 0.3357, 0.8338], ["O", 0.7901, 0.5232, 0.5133], ["O", 0.0818, 0.1381, 0.5495], ["O", 0.0667, 0.8487, 0.5729], ["O", 0.1749, 0.8404, 0.7608], ["O", 0.0792, 0.0082, 0.8973], ["Ta", 0.3837, 0.1129, 0.7163], ["O", 0.1378, 0.1082, 0.6188], ["O", 0.7104, 0.3694, 0.6373], ["Al", 0.4812, 0.5198, 0.8099], ["O", 0.3784, 0.8894, 0.4562], ["Al", 0.9055, 0.9615, 0.6879], ["O", 0.1153, 0.3852, 0.8122], ["O", 0.4289, 0.2403, 0.8476], ["O", 0.3378, 0.8039, 0.6503], ["O", 0.2262, 0.9004, 0.9622], ["Al", 0.4174, 0.7312, 0.6155], ["O", 0.2037, 0.4239, 0.7346], ["O", 0.5816, 0.4243, 0.8326], ["O", 0.1364, 0.6369, 0.5669], ["O", 0.0598, 0.256, 0.9385], ["Al", 0.8037, 0.3669, 0.5026], ["O", 0.5727, 0.262, 0.9313], ["O", 0.4085, 0.3435, 0.4535], ["O", 0.6132, 0.6414, 0.9792], ["O", 0.8496, 0.3826, 0.4481], ["Al", 0.3395, 0.8233, 0.9408], ["O", 0.2765, 0.0451, 0.8325], ["O", 0.8706, 0.7621, 0.5317], ["Al", 0.0766, 0.3229, 0.5107], ["Ta", 0.084, 0.457, 0.6986], ["O", 0.8577, 0.8239, 0.4343], ["O", 0.7171, 0.8841, 0.9607], ["Ta", 0.7607, 0.8175, 0.7356], ["O", 0.8848, 0.7456, 0.76], ["O", 0.0013, 0.851, 0.7043], ["Ta", 0.2102, 0.8104, 0.5496], ["O", 0.568, 0.513, 0.4754], ["O", 0.5266, 0.6244, 0.7728], ["O", 0.2882, 0.6848, 0.8443], ["Ta", 0.4475, 0.7716, 0.8652], ["Al", 0.508, 0.7808, 0.7708], ["O", 0.3332, 0.4759, 0.8291], ["Ta", 0.8087, 0.3906, 0.7559], ["O", 0.8379, 0.2403, 0.9214]]}, "definitions": "The barrier for holes is the channel's valence edge less the insulator's, and that for electrons is the insulator's conduction edge less the channel's. By our own rule, the glass's valence edge passes over one filled level for every 20 anions, which in oxides usually puts it 0.2 to 0.7 eV under the highest, and with nitrogen can put it further. Its conduction edge passes over up to as many empty levels that are spread over fewer than ten atoms.", "notes_on_the_results": {"caveats": ["The channel has next to no gap in this calculation, and any that the real one has would lower the barrier for electrons."]}, "run_times": ["r²SCAN and HSE06 on the channel's crystal in our DFT code (8 atoms): 55 s on 16 vCPUs (Intel Xeon).", "melt, quench and vibrations of the glass with PET-MAD, 6 runs (108 atoms): 1,697 to 1,790 s each on 4 vCPUs (AMD EPYC).", "r²SCAN relaxation of the glass in our DFT code, 6 runs (108 atoms): 125 to 575 s each on 16 vCPUs (AMD EPYC).", "levels of the glass in our DFT code, once with HSE06 and twice with dielectric-dependent PBE0, 6 runs (108 atoms): 189 to 618 s each on 16 vCPUs (AMD EPYC, Intel Xeon).", "melt and quench of the insulator on the channel with PET-MAD, 10 runs (242 atoms): 576 to 2,138 s each on 16 vCPUs (AMD EPYC, Intel Xeon).", "r²SCAN relaxation of the stack in our DFT code, 10 runs (242 atoms): 226 to 485 s each on 16 vCPUs (AMD EPYC, Intel Xeon)."]}